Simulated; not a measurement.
{"formula": "MgSn2Te3", "space_group": "Fddd", "property": "spin–orbit splittings at the band edges", "method": {"name": "r²SCAN with spin–orbit coupling", "program": "dft", "known_error": "In our tests on 11 semiconductors with no atom heavier than tellurium, r²SCAN's split-off energies were typically 5% under the measured ones (in Carrier and Wei, arXiv:cond-mat/0403409), while its gaps are usually too narrow, and its spin splittings have had only one test against measurement (Sakano et al., arXiv:1205.3005)."}, "notes": ["The bands, and so the gap, were made self-consistent with spin–orbit coupling, with no atom moved.", "The crystal has an inversion, which with time reversal keeps every level twofold, so no band's spins are split.", "Coordinates of k are in the reciprocal axes of the conventional cell.", "The remaining notes are on the crystal's structure and ground state.", "Without spin–orbit coupling, a narrow gap in r²SCAN+rVV10 of a compound of Sb, Te, Hg or Tl can be too wide as well as too narrow."], "values": {"r²SCAN_gap_without_the_coupling_eV": 0.57, "r²SCAN_gap_with_the_coupling_eV": 0.52, "valence_top_at": "near k = (0.61, 0.2, 0)", "conduction_bottom_at": "near k = (0, 0.5, 0)", "valence_spin_splitting_meV": 0, "valence_spin_splitting_coefficient_α_eV_Å": 0, "conduction_spin_splitting_meV": 0, "conduction_spin_splitting_coefficient_α_eV_Å": 0}, "structure": {"origin_choice": 2, "cell": {"a": 8.781, "b": 12.455, "c": 26.364}, "sites": [["Mg", "16g", 0.125, 0.125, 0.0416], ["Sn", "16g", 0.125, 0.125, 0.3751], ["Sn", "16g", 0.125, 0.125, 0.5424], ["Te", "16e", 0.3576, 0.125, 0.125], ["Te", "32h", 0.1172, 0.368, 0.2115]], "relaxed_in": "r²SCAN+rVV10", "starting_structure": "a calculated one from the Alexandria database"}, "ground_state": {"method": "r²SCAN+rVV10", "program": "dft", "energy_above_hull_meV_per_atom": 38, "magnetic_order": "none"}, "notes_on_the_results": {"notes": ["Without the coupling, neither edge is a threefold level that lies clear of the other bands, so no split-off energy is given."]}, "run_times": {"this_property": ["r²SCAN single point, 2 runs (24 atoms): 22 s (15 k-points) and 68 s (48 k-points) on 4 vCPUs (Intel Xeon).", "r²SCAN single point with band energies, 3 runs (24 atoms, 32 k-points): from 33 s (bands at 26 k-points) to 49 s (bands at 50 k-points) on 16 vCPUs (Intel Xeon), summing to 2.0 min.", "r²SCAN+SOC single point with band energies (24 atoms, 24 k-points, with a search for the band edges over many further k-points): 39 s on 16 vCPUs (Intel Xeon).", "Together these used 49 vCPU-minutes."]}}